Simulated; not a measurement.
{"formula": "VOF", "space_group": "P2/m", "property": "relaxed structure and formation energy", "method": {"name": "r²SCAN+U (U = 1 eV on V)", "program": "dft", "known_error": "On oxides and halides with a U in our tests, it missed measured formation enthalpies by 0.03 eV per atom and volumes by 1% on average. Its competing phases and elements may have used any of our builds. Put on one zero, their energies agreed within 0.13 meV per atom in nine of ten, but about one magnetic run in fifty ended in another state."}, "notes": ["A learned potential took the relaxation's first steps, and DFT finished it. No distortion of lower symmetry was looked for, except any that an order of spins or orbitals brings, so the crystal may be unstable against one.", "The hull is built from a list of measured and predicted phases of these elements, in the same method. Most of those were relaxed by a learned potential and then loosely by DFT, which in a few left the potential's cell as it was.", "The energies of the metals with a U, and of O₂, F₂ and Cl₂, each have a shift that is fitted to measured formation enthalpies.", "In our tests on fluorides of Cr and Co, the method favoured the metal's higher valence by about 0.2 eV per metal atom, which bears on the energy above the hull.", "A label such as V1 counts that element's sites, in the structure's order.", "The formation energy is relative to V's fitted energy, O₂'s fitted energy and F₂'s fitted energy.", "In our tests on oxides, the gap in r²SCAN with a U missed measured ones by 0.5 eV on average, and was about as often too wide as too narrow.", "r²SCAN+U can choose the wrong magnetic order, or give one to a crystal that really has none."], "caution": "Some of these results are doubtful; see the notes after them.", "values": {"formation_energy_eV_per_atom": -2.803, "energy_above_hull_meV_per_atom": 44, "band_gap_eV": 0.23, "gap_is_direct": false, "least_direct_gap_eV": 0.78, "density_g_per_cm3": 4.34, "volume_Å3_per_atom": 10.97, "magnetic_order": "ferromagnetic", "kind_of_order_is_decided_in_this_method": true, "net_moment_μB_per_formula_unit": 2.0, "dimensions_of_bonding": 3, "is_polar": false, "nearest_neighbours_Å": {"V–O": 1.85, "V–F": 2.03}, "neighbours": {"V1 and V2": "4 O at 1.98 Å and 2 F at 2.06 to 2.08 Å [VO₄F₂ octahedron, angles 79 to 101°]", "V3": "2 O at 1.90 and 1.91 Å and 4 F at 2.03 Å [VO₂F₄ octahedron, angles 83 to 97°]", "V4": "3 O (1 at 1.85 and 2 at 1.93 Å) and 3 F (2 at 2.09 and 1 at 2.12 Å) [VO₃F₃ octahedron, uneven bonds, angles 81 to 104°]", "O1 and O3": "3 V at 1.85 to 1.98 Å", "O2": "3 V (1 at 1.90 and 2 at 1.98 Å)", "F1 and F3": "3 V at 2.03 to 2.12 Å", "F2": "3 V (2 at 2.03 and 1 at 2.08 Å)"}, "shortest_distances_of_other_pairs_Å": {"V–V": 3.04}, "lowest_mixture_of_other_formulas": [{"formula": "V2O3", "space_group": "C2/c", "share_of_atoms": 0.556, "formation_energy_eV_per_atom": -2.517, "structure_is_from": "the Materials Project"}, {"formula": "VF3", "space_group": "R-3c", "share_of_atoms": 0.444, "formation_energy_eV_per_atom": -3.192}], "energy_above_that_mixture_meV_per_atom": 14}, "measured": ["Measured on VOF (rutile, P42/mnm): density 4.41 g/cm³ (X-ray density, X-ray cell).", "Measured on VOF (rutile, P42/mnm): density 4.46 g/cm³ (directly observed density)."], "structure": {"cell": {"a": 4.645, "b": 3.043, "c": 13.979, "beta": 91.5}, "sites": [["V", "1a", 0, 0, 0], ["V", "1h", 0.5, 0.5, 0.5], ["V", "2m", 0.0261, 0, 0.333], ["V", "2n", 0.43, 0.5, 0.8328], ["O", "2m", 0.2627, 0, 0.7667], ["O", "2m", 0.3121, 0, 0.433], ["O", "2n", 0.1888, 0.5, 0.9359], ["F", "2m", 0.3153, 0, 0.1063], ["F", "2n", 0.1806, 0.5, 0.6012], ["F", "2n", 0.2314, 0.5, 0.2664]], "relaxed_in": "r²SCAN+U (U = 1 eV on V)", "before_relaxation": {"source": "a calculated one from the Materials Project", "space_group": "P2/m", "cell": {"a": 4.754, "b": 3.101, "c": 14.207, "beta": 91.75}, "sites": [["V", "1a", 0, 0, 0], ["V", "1h", 0.5, 0.5, 0.5], ["V", "2m", 0.0248, 0, 0.3331], ["V", "2n", 0.4303, 0.5, 0.8332], ["O", "2m", 0.2654, 0, 0.7651], ["O", "2m", 0.3112, 0, 0.4327], ["O", "2n", 0.1852, 0.5, 0.9353], ["F", "2m", 0.3208, 0, 0.1052], ["F", "2n", 0.179, 0.5, 0.6011], ["F", "2n", 0.2263, 0.5, 0.2657]]}}, "notes_on_the_results": {"notes": ["Through their 4 O and 2 F, V1 and V2 each share edges with 2 V, and corners with 8 V (V–O/F–V 130 to 133°). Through its 2 O and 4 F, V3 shares edges with 2 V, and corners with 8 V (V–O/F–V 128 to 132°). Through its 3 O and 3 F, V4 shares edges with 2 V, and corners with 8 V (V–O/F–V 128 to 133°).", "The crystal lies 44 meV per atom above another structure of this formula, one from our own calculations in space group Pmn2_1. That structure has a formation energy of −2.847 eV per atom and 11.0 Å³ per atom, and is listed with 6 atoms in its primitive cell. On its own mesh of k-points, that structure's gap is 0.7 eV in r²SCAN+U (a full calculation may find another magnetic order, and a gap that differs by about 1 eV).", "Occupations of the d shells' natural orbitals, out of 1 for each spin, with U = 1 eV on V: V1, majority 0.97, 0.95, 0.33, 0.18, 0.14 and minority 0.24, 0.15, 0.09, 0.08, 0.06; V2, majority 0.96, 0.94, 0.34, 0.17, 0.14 and minority 0.25, 0.15, 0.09, 0.08, 0.07; V3, majority 1.00, 0.98, 0.35, 0.26, 0.14 and minority 0.21, 0.12, 0.10, 0.07, 0.04; V4, majority 0.98, 0.93, 0.26, 0.23 × 2 and minority 0.20, 0.18, 0.10, 0.08, 0.06.", "The electrons with a U may settle in several states, and this is the lowest that a search found in this cell.", "The band gap is indirect, from the zone-boundary point k = (0, 0.5, 0) to the zone-boundary point k = (0, 0, 0.5). Both edges of the gap belong to the majority spin. The least direct gap within one spin lies at the zone-boundary point k = (0, 0, 0.5). Here k is in the reciprocal axes of the conventional cell."]}, "run_times": {"relaxation_and_ground_state": ["The learned potential PET-OMat, first guess at the structure, which DFT may not use (18 atoms): 8 s on 4 vCPUs (Intel Xeon).", "r²SCAN+U single point, 27 runs (18 atoms): from 14 s (24 k-points, spin-polarised, light settings) to 72 s (60 k-points, spin-polarised, light settings) on 4 vCPUs (Intel Xeon), summing to 22 min.", "r²SCAN+U single point, 30 runs (spin-polarised): from 12 s (36 atoms, 30 k-points, light settings) to 92 s (72 atoms, 16 k-points, light settings) on 16 vCPUs (Intel Xeon), summing to 14 min.", "r²SCAN+U search for the lowest filling of the orbitals, 2 runs (18 atoms, spin-polarised, light settings): 29 s (18 k-points) and 1.9 min (15 k-points) on 4 vCPUs (Intel Xeon).", "r²SCAN+U relaxation, 4 runs (spin-polarised): from 30 s (18 atoms, 84 k-points, 6 steps) to 52 s (18 atoms, 100 k-points, 5 steps) on 16 vCPUs (Intel Xeon), summing to 2.6 min.", "r²SCAN+U single point with band energies, 3 runs (18 atoms, 192 k-points, spin-polarised): from 27 s (bands at 58 k-points) to 33 s (bands at 191 k-points) on 16 vCPUs (Intel Xeon), summing to 92 s.", "Together these used 6.5 vCPU-hours."]}}